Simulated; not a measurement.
{"formula": "Mn2TiSn", "space_group": "P4/mmm", "property": "magnetocrystalline anisotropy and orbital moments", "method": {"name": "r²SCAN with spin–orbit coupling, in the projected form, by second variation, summed by tetrahedra, without the spins' canting", "program": "dft", "known_error": "On 20 ferromagnetic metals in our tests, given their measured structures and orders, it had the measured easy direction for 16 and the anisotropy constant within a factor of two for 10, but another order can reverse its sign. r²SCAN has no unique form for spins that can tilt. On 60 random magnets with small cells, in the DFT code but with smearing, older PAW data and coarser k-meshes, the spin–orbit part in its multicollinear form, which we trust less, differed from the projected form's by a median of 21%, and had the other sign for 6."}, "notes": ["In the calculated order, spins are opposed in all of the Mn–Ti pairs at 2.80 Å and in none of the Mn–Mn pairs at 3.03 Å. The real crystal's pattern can be another.", "The anisotropy is for 0 K, and includes the dipolar energy. We haven't tested the orbital moments against measurements.", "The remaining notes are on the crystal's structure and ground state.", "r²SCAN can give a metal moments that are too large, or that the real one lacks, and can choose the wrong order.", "r²SCAN's large moments on Mn made several metals' volumes over 5% too large in our tests."], "values": {"anisotropy_constant_MJ_per_m3": -0.78, "anisotropy_energy_meV_per_magnetic_atom": -0.11, "easy_plane_at_right_angles_to": "c", "direction_is_clear_of_the_k_point_error": true, "field_that_turns_it_out_of_the_plane_T": 2.2, "spin_magnetisation_T": 0.89, "orbital_moments_μB": {"spins along c": {"Mn": 0.015, "Ti": -0.021, "Sn": 0.005}, "spins along a": {"Mn": 0.017, "Ti": -0.027, "Sn": 0.003}}}, "structure": {"cell": {"a": 4.283, "c": 3.609}, "sites": [["Mn", "2e", 0, 0.5, 0.5], ["Ti", "1a", 0, 0, 0], ["Sn", "1c", 0.5, 0.5, 0]], "relaxed_in": "r²SCAN", "starting_structure": "a calculated one from the Alexandria database"}, "ground_state": {"method": "r²SCAN", "program": "dft", "energy_above_hull_meV_per_atom": 37, "magnetic_order": "ferrimagnetic"}, "notes_on_the_results": {"notes": ["Spin–orbit coupling is added to the collinear state by second variation. In r²SCAN the spin moments within atomic spheres are Mn 3.50, Ti −1.41, Sn −0.08 μB. The magnetic atoms are taken to be those of Mn and Ti.", "The spins lie in the plane at right angles to c. Along c they cost 0.107 meV per magnetic atom more, so K = −0.78 MJ/m³, to within about 0.02 from the k-points and how they are summed.", "In meV per magnetic atom, the energy along a less that along c is made of −0.079 from spin–orbit coupling in second variation with smearing, +0.000 from removing the smearing and −0.028 from the dipolar fields between the atoms (without a sample's shape). Half the change in each element's spin–orbit energy is Mn −0.035, Ti −0.009, Sn −0.032. That splits what two elements cause together equally between them, and would add up to the first part if second order were exact.", "Orbital moments are means over a site's atoms, projected on orthogonalised (Löwdin) atomic orbitals, in second variation, and positive where parallel to the atom's spin.", "As a magnet it has no easy axis, and so no magnetic hardness.", "The dipolar part is summed over the spin density of the run without spin–orbit coupling. It leaves out each atom's field on itself, taking an atom to be all the points that lie nearest to it. With touching spheres as the atoms, it would be −0.027 meV per magnetic atom, in place of −0.028.", "In its projected form, r²SCAN sees the spin density only along the direction that is being tested, so a tilt of the spins away from that direction has no exchange field. Symmetry lets the spins cant when they lie along some of these directions. The projected form leaves out the energy of that canting, which can exceed the whole anisotropy, and reverse its sign.", "The finest k-mesh has 5,488 points. The directions' energies are summed on it by tetrahedra, which have no smearing but converge more slowly with the k-mesh. The density, the spin and orbital moments and the elements' shares have a Gaussian smearing of 0.1 eV. The PAW data and the cutoff, of 528 eV, are the defaults of the DFT code.", "The remaining notes are on the crystal's structure and ground state.", "The crystal lies 37 meV per atom above another structure of this formula, one built by analogy with a form of Fe₂TiSn, in space group Fm-3m."]}, "run_times": {"this_property": ["r²SCAN single point (4 atoms, 686 k-points, spin-polarised): 14 s on 4 vCPUs (Intel Xeon).", "NumPy and SciPy, dipolar sum over the spin density: 2 s on 4 vCPUs (Intel Xeon).", "r²SCAN single point with force-theorem magnetic anisotropy, continued from the converged state (4 atoms, 686 k-points, 5,488-point k-mesh for the non-self-consistent bands, spin-polarised): 2.0 min on 4 vCPUs (Intel Xeon).", "Together these used 9.1 vCPU-minutes."]}}